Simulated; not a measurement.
{"formula": "NaLa2PaO6", "space_group": "R3", "property": "band gap", "method": {"name": "HSE06, without phonons or spin–orbit coupling, but for the values that name the coupling", "program": "dft", "known_error": "In our three tests on gaps that end in an empty f level, HSE06 without spin–orbit coupling lay 0 to 1.1 eV above the measured optical gap."}, "notes": ["HSE06's band edges were sought on its k-mesh, at points where the ground state's bands lie at or near their edges, and where its own levels pointed to a narrower gap. So a place that symmetry doesn't fix is usually taken from those bands, and is only rough.", "The change that spin–orbit coupling makes to the gap is from HSE06 made self-consistent with it.", "Coordinates of k are in the reciprocal axes of the conventional cell.", "The remaining notes are on the crystal's structure and ground state.", "Few compounds of Pa have been made, so a missing competing phase is likelier than usual."], "values": {"band_gap_eV": 5.38, "gap_type": "indirect", "valence_top_at": "zone-boundary point k = (0, 0.5, 1)", "conduction_bottom_at": "zone-boundary point k = (0.5, 0, 0.5)", "least_direct_gap_eV": 5.42, "least_direct_gap_at": "near k = (0.43, 0, 0.14)", "band_gap_with_spin_orbit_eV": 5.16, "least_direct_gap_with_spin_orbit_eV": 5.19}, "structure": {"cell": {"a": 6.102, "c": 15.264}, "sites": [["Na", "3a", 0, 0, 0], ["La", "3a", 0, 0, 0.2236], ["La", "3a", 0, 0, 0.7285], ["Pa", "3a", 0, 0, 0.5074], ["O", "9b", 0.0085, 0.3776, 0.7783], ["O", "9b", 0.0626, 0.6638, 0.2682]], "relaxed_in": "r²SCAN", "starting_structure": "a calculated one from the Alexandria database"}, "ground_state": {"method": "r²SCAN", "program": "dft", "energy_above_hull_meV_per_atom": 93, "band_gap_eV": 3.87, "band_gap_with_spin_orbit_eV": 3.63, "magnetic_order": "none"}, "run_times": {"this_property": ["HSE06 single point with band energies, 2 runs (10 atoms, 3×3×3 k-mesh): 32 s (bands at 5 k-points) and 47 s (bands at 6 k-points) on 16 vCPUs (Intel Xeon).", "HSE06+SOC single point with band energies (10 atoms, 3×3×3 k-mesh, bands at 5 k-points): 2.7 min on 16 vCPUs (Intel Xeon).", "Together these used 65 vCPU-minutes."]}}